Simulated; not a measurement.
{"formula": "FeVSe3", "space_group": "P2_1", "property": "electric field gradients and quadrupole couplings", "method": {"name": "r²SCAN+rVV10", "program": "dft", "known_error": "In our tests on 74 crystals, none a known magnet or with a U, 83 quadrupole couplings lay typically 10% from the measured ones, but small ones can be far off, and in four salts with nearly degenerate d orbitals Fe's Mössbauer splittings were mostly 1.6 to 3 times too large."}, "notes": ["The gradients are for atoms at rest. Vzz is the tensor's principal value of largest size. A coupling is the size of eQVzz/h, for the isotope's tabulated quadrupole moment Q (Stone, IAEA, INDC(NDS)-0833, 2021). A site's number counts its element's sites in the structure's order.", "The gradients are those of the magnetic state, whose order, uneven filling of the orbitals or slight distortion can give a site a gradient or an asymmetry that the structure's symmetry forbids. Where it makes a site's atoms differ, the largest is given. An NQR line leaves out the hyperfine field of that order, which would split it.", "The remaining notes are on the crystal's structure and ground state.", "r²SCAN's large moments can open a gap in a chalcogenide or pnictide of Fe, Co or Ni that is really a metal, as FeSe is, though a real gap may also be over twice as wide.", "r²SCAN+rVV10 can choose the wrong magnetic order, or give one to a crystal that really has none."], "structure": {"cell": {"a": 3.679, "b": 5.993, "c": 9.835, "beta": 99.27}, "sites": [["Fe", "2a", 0.1072, 0, 0.2372], ["V", "2a", 0.3094, 0.8736, 0.6708], ["Se", "2a", 0.1247, 0.6095, 0.2279], ["Se", "2a", 0.2433, 0.1615, 0.4585], ["Se", "2a", 0.4442, 0.6446, 0.885]], "relaxed_in": "r²SCAN+rVV10", "starting_structure": "a calculated one from the Alexandria database"}, "values": {"sites": {"Fe": {"Vzz_1e21_V_per_m2": 4.15, "asymmetry": 0.35}, "V": {"Vzz_1e21_V_per_m2": -5.45, "asymmetry": 0.78, "Vzz_axis": "towards a neighbouring Se", "isotope": "51V", "quadrupole_coupling_size_MHz": 6.85, "highest_NQR_line_MHz": 1.37}, "Se1": {"Vzz_1e21_V_per_m2": 6.02, "asymmetry": 0.45}, "Se2": {"Vzz_1e21_V_per_m2": 3.55, "asymmetry": 0.69}, "Se3": {"Vzz_1e21_V_per_m2": -4.01, "asymmetry": 0.62}}}, "ground_state": {"method": "r²SCAN+rVV10", "program": "dft", "energy_above_hull_meV_per_atom": 71, "magnetic_order": "antiferromagnetic"}, "notes_on_the_results": {"notes": ["By Löwdin's projections, V's d orbitals hold 3.73 electrons, and dxy + dx²−y² − (dxz + dyz)/2 − dz² is −0.40, with z along the axis of Vzz. These counts move charge from anions to cations, so they compare only between sites with like neighbours, and to about 0.03 electron. A positive imbalance makes Vzz more positive, but uneven p orbitals, which aren't counted, often outweigh it.", "The remaining notes are on the crystal's structure and ground state.", "The crystal's relaxation began in space group Ama2 with 10 atoms in the primitive cell, and didn't keep that symmetry."]}, "run_times": {"this_property": ["r²SCAN+rVV10 single point with electric field gradients (20 atoms, 96 k-points, spin-polarised): 18 min on 4 vCPUs (Intel Xeon).", "r²SCAN+rVV10 single point (20 atoms, 96 k-points, spin-polarised): 15 min on 4 vCPUs (Intel Xeon).", "Together these used 2.2 vCPU-hours."]}}